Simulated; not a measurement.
{"formula": "Cd(C4H3N2Cl)2(SCN)2", "space_group": "P-1", "property": "refractive index and optical absorption", "method": {"name": "r²SCAN+rVV10 by independent particles, moved to HSE06's gap, without excitons, local fields, phonons or spin–orbit coupling", "program": "dft", "known_error": "In our tests on 54 crystals with direct gaps over 1.2 eV, it missed the refractive index measured below the gap by 3% on average, while Abbe numbers were about a quarter too high, and absorption near the edge was often only half the measured."}, "notes": ["Local fields would lower the index and the absorption most for light polarised perpendicular to its chains.", "The onsets share the error of HSE06's gap. In our tests on 150 semiconductors to which it gave 1 to 4 eV, HSE06 missed the measured gap by 0.3 eV on average, and was up to about 1 eV too narrow in ionic ones.", "Coordinates of k are in the reciprocal axes of the conventional cell.", "The remaining notes are on the crystal's structure and ground state.", "The gap in r²SCAN+rVV10 is typically 20 to 30% too narrow, by our tests."], "values": {"refractive_index_at_long_wavelengths": 1.81, "electronic_permittivity": 3.28, "refractive_index_at_589_nm": 1.86, "refractive_index_at_589_nm_by_polarisation": {"at 52° from c": 1.59, "at 52° from b": 1.84, "at 28° from a": 2.11}, "birefringence_at_long_wavelengths": 0.472, "birefringence_at_589_nm": 0.522, "abbe_number": 22, "onset_of_direct_absorption_at_1_per_μm_eV": 3.69, "onset_above_band_gap_eV": 0.2, "onset_of_direct_absorption_at_10_per_μm_eV": 4.56, "direct_absorption_at_589_nm_per_μm": 0, "efficiency_of_an_ideal_solar_cell_0.5_μm_thick_by_direct_absorption_percent": 0.8}, "structure": {"cell": {"a": 5.637, "b": 6.65, "c": 11.056, "alpha": 77.33, "beta": 81.14, "gamma": 73.01}, "sites": [["Cd", "1a", 0, 0, 0], ["C", "2i", 0.0388, 0.5843, 0.2246], ["C", "2i", 0.1152, 0.4401, 0.3325], ["C", "2i", 0.3053, 0.7703, 0.2501], ["C", "2i", 0.3727, 0.6264, 0.3586], ["C", "2i", 0.406, 0.2247, 0.066], ["N", "2i", 0.1356, 0.75, 0.1848], ["N", "2i", 0.2438, 0.2086, 0.0167], ["N", "2i", 0.2756, 0.4604, 0.4006], ["H", "2i", 0.0957, 0.4337, 0.8299], ["H", "2i", 0.3858, 0.9037, 0.2163], ["H", "2i", 0.5052, 0.6459, 0.4138], ["S", "2i", 0.3717, 0.7559, 0.8627], ["Cl", "2i", -0.0048, 0.2205, 0.3795]], "relaxed_in": "r²SCAN+rVV10", "starting_structure": "a measured one from the Crystallography Open Database"}, "ground_state": {"method": "r²SCAN+rVV10", "program": "dft", "energy_above_hull_meV_per_atom": 349, "magnetic_order": "none"}, "notes_on_the_results": {"notes": ["Every transition is moved up by 0.88 eV, which makes the least direct gap 3.50 eV, as in HSE06. That is also its band gap, to within 0.02 eV.", "The transition across r²SCAN+rVV10's least direct gap, at the zone-boundary point k = (0.5, 0, 0), is weak: its Kane energy 2|p|²/m is 0.06 eV, as a mean over polarisations. The first transition at that point whose mean Kane energy is 1 eV or more lies 1.06 eV higher.", "Some polarisation reaches 1 per μm at 3.51 eV, and at 4.62 eV all of them do, a spread of 1.11 eV. The first polarisation lies at 50° from a and the last at 58° from c, 49° apart. In between, the strongest absorption falls back to 1.5 per μm, at 4.36 eV.", "Up to 10 eV, the mean ε₂, smoothed, has 5 peaks, of which the lowest in energy and the most prominent are 0.33 at 4.0 eV, 2.5 at 4.8 eV, 5.3 at 6.0 eV and 3.6 at 7.6 eV.", "The remaining notes are on the crystal's structure and ground state.", "Its volume ends 5% smaller than in the measured structure from which it began. The calculation leaves out thermal and zero-point expansion."]}, "run_times": {"this_property": ["HSE06 single point with band energies (27 atoms, 24 k-points, bands at 5 k-points): 32 s on 16 vCPUs (AMD EPYC).", "r²SCAN+rVV10 single point with independent-particle optics, 2 runs (27 atoms, 48 k-points): 16 s (1 k-point for the optics, 43 empty bands) and 5.0 min (82 empty bands) on 16 vCPUs (AMD EPYC).", "Together these used 94 vCPU-minutes."]}}